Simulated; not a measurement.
{"formula": "C12H8CoN10", "space_group": "C2/m", "property": "infrared spectrum", "method": {"name": "r²SCAN+rVV10, from the harmonic vibrations at Γ and the Born charges, with those charges from Berry phases, and with the electronic permittivity in HSE06", "program": "dft", "known_error": "In our tests of r²SCAN on 200 measured infrared and Raman lines of 41 crystals, half of the frequencies were within 1.6% and nine in ten within 7%, soft ones worst, but no intensity was compared with a measurement; none of those tests was on a magnet."}, "notes": ["In our tests HSE06's electronic permittivity was 5% below the measured one in MnO, and 7 to 25% below PBEsol+U's in four oxides.", "By symmetry, the optical modes are 28Ag + 17Bg, seen in Raman spectra alone; and 17Au + 28Bu, seen in infrared spectra alone.", "Only a few kinds of bond are examined in naming a mode's motion, so it may also stretch others.", "The lines are at their harmonic, transverse frequencies, and a negative one is imaginary. Stability away from Γ wasn't calculated. Intensities are areas, averaged over directions and for a mole of the formula as it's written. A relative one has the largest as 100, and is null where symmetry forbids the line. Brackets give the direction of the field that is absorbed. Only the main shares of the kinetic energy are given.", "Harmonic stretches of bonds to H lie several per cent above the real ones.", "The remaining notes are on the crystal's structure and ground state.", "Without a U, the gap in r²SCAN+rVV10 of a compound with moments on an open d shell can be several times too narrow.", "r²SCAN+rVV10 can choose the wrong magnetic order, or give one to a crystal that really has none."], "caution": "Some of these results are doubtful; see the notes after them.", "values": {"infrared_active_lines": 45, "strongest_line_cm-1": null, "as_calculated_for_the_unstable_structure": {"strongest_line_cm-1": 2266, "its_intensity_km_per_mol": 4770, "total_intensity_km_per_mol": 7991, "highest_polar_longitudinal_frequency_cm-1": 3244, "lines": [{"frequency_cm-1": -158, "symmetry": "Bg", "relative_intensity": null, "raman_active": true, "kinetic_energy": "N 76%, C 24%", "motion": "turns C₂N₃ groups"}, {"frequency_cm-1": 36, "symmetry": "Au (∥ b)", "relative_intensity": 0, "raman_active": false, "kinetic_energy": "C 69%"}, {"frequency_cm-1": 52, "symmetry": "Ag", "relative_intensity": null, "raman_active": true, "kinetic_energy": "C 70%, N 22%", "motion": "shifts C₄H₄N₂ groups"}, {"frequency_cm-1": 55, "symmetry": "Bg", "relative_intensity": null, "raman_active": true, "kinetic_energy": "C 55%, N 40%", "motion": "shifts C₄H₄N₂ groups"}, {"frequency_cm-1": 67, "symmetry": "Bu (⊥ b)", "relative_intensity": 0, "raman_active": false, "kinetic_energy": "N 53%, C 34%"}, {"frequency_cm-1": 73, "symmetry": "Bg", "relative_intensity": null, "raman_active": true, "kinetic_energy": "N 47%, C 46%"}, {"frequency_cm-1": 97, "symmetry": "Bu (⊥ b)", "relative_intensity": 0, "raman_active": false, "kinetic_energy": "C 46%, N 44%"}, {"frequency_cm-1": 99, "symmetry": "Au (∥ b)", "relative_intensity": 0, "raman_active": false, "kinetic_energy": "C 58%, N 28%", "motion": "turns C₄H₄N₂ groups"}, {"frequency_cm-1": 100, "symmetry": "Bg", "relative_intensity": null, "raman_active": true, "kinetic_energy": "C 47%, N 45%", "motion": "turns C₄H₄N₂ groups"}, {"frequency_cm-1": 109, "symmetry": "Bg", "relative_intensity": null, "raman_active": true, "kinetic_energy": "C 54%, N 33%", "motion": "turns C₄H₄N₂ groups"}, {"frequency_cm-1": 133, "symmetry": "Ag", "relative_intensity": null, "raman_active": true, "kinetic_energy": "N 65%, C 35%", "motion": "shifts C₂N₃ groups"}, {"frequency_cm-1": 173, "symmetry": "Ag", "relative_intensity": null, "raman_active": true, "kinetic_energy": "N 63%, C 35%"}, {"frequency_cm-1": 194, "symmetry": "Au (∥ b)", "relative_intensity": 0, "raman_active": false, "kinetic_energy": "N 54%, C 37%"}, {"frequency_cm-1": 201, "symmetry": "Bu (⊥ b)", "relative_intensity": 0, "raman_active": false, "kinetic_energy": "N 48%, C 35%"}, {"frequency_cm-1": 204, "symmetry": "Au (∥ b)", "relative_intensity": 0, "raman_active": false, "kinetic_energy": "N 76%, C 23%", "motion": "turns C₂N₃ groups"}, {"frequency_cm-1": 206, "symmetry": "Ag", "relative_intensity": null, "raman_active": true, "kinetic_energy": "C 65%, N 28%", "motion": "shifts C₄H₄N₂ groups"}, {"frequency_cm-1": 208, "symmetry": "Bu (⊥ b)", "relative_intensity": 0, "raman_active": false, "kinetic_energy": "N 65%, C 28%"}, {"frequency_cm-1": 221, "symmetry": "Ag", "relative_intensity": null, "raman_active": true, "kinetic_energy": "N 60%, C 36%"}, {"frequency_cm-1": 231, "symmetry": "Bg", "relative_intensity": null, "raman_active": true, "kinetic_energy": "N 63%, C 31%", "motion": "turns C₂N₃ groups"}, {"frequency_cm-1": 244, "symmetry": "Ag", "relative_intensity": null, "raman_active": true, "kinetic_energy": "N 73%, C 23%"}, {"frequency_cm-1": 258, "symmetry": "Bu (⊥ b)", "relative_intensity": 0, "raman_active": false, "kinetic_energy": "N 79%, C 15%", "motion": "bends C₂N₃ groups"}, {"frequency_cm-1": 261, "symmetry": "Au (∥ b)", "relative_intensity": 0, "raman_active": false, "kinetic_energy": "N 55%, C 26%, Co 15%", "motion": "turns C₂N₃ groups"}, {"frequency_cm-1": 287, "symmetry": "Ag", "relative_intensity": null, "raman_active": true, "kinetic_energy": "N 94%", "motion": "bends C₂N₃ groups"}, {"frequency_cm-1": 302, "symmetry": "Au (∥ b)", "relative_intensity": 0, "raman_active": false, "kinetic_energy": "Co 45%, N 32%, C 20%", "motion": "stretches Co–N"}, {"frequency_cm-1": 331, "symmetry": "Bu (⊥ b)", "relative_intensity": 0, "raman_active": false, "kinetic_energy": "Co 72%, N 16%"}, {"frequency_cm-1": 363, "symmetry": "Bu (⊥ b)", "relative_intensity": 0, "raman_active": false, "kinetic_energy": "Co 56%, N 23%, C 17%"}, {"frequency_cm-1": 391, "symmetry": "Bg", "relative_intensity": null, "raman_active": true, "kinetic_energy": "C 52%, N 26%, H 22%", "motion": "bends C₄H₄N₂ groups"}, {"frequency_cm-1": 394, "symmetry": "Au (∥ b)", "relative_intensity": 1, "raman_active": false, "kinetic_energy": "C 52%, N 26%, H 22%", "motion": "bends C₄H₄N₂ groups"}, {"frequency_cm-1": 444, "symmetry": "Bg", "relative_intensity": null, "raman_active": true, "kinetic_energy": "N 43%, C 38%, H 19%", "motion": "bends C₄H₄N₂ groups"}, {"frequency_cm-1": 490, "symmetry": "Au (∥ b)", "relative_intensity": 0, "raman_active": false, "kinetic_energy": "C 45%, N 36%"}, {"frequency_cm-1": 494, "symmetry": "Bg", "relative_intensity": null, "raman_active": true, "kinetic_energy": "C 78%, N 22%", "motion": "bends C₂N₃ groups"}, {"frequency_cm-1": 502, "symmetry": "Au (∥ b)", "relative_intensity": 1, "raman_active": false, "kinetic_energy": "C 60%, N 32%", "motion": "bends C₂N₃ groups"}, {"frequency_cm-1": 512, "symmetry": "Bu (⊥ b)", "relative_intensity": 2, "raman_active": false, "kinetic_energy": "C 60%, N 40%", "motion": "bends C₂N₃ groups"}, {"frequency_cm-1": 519, "symmetry": "Bg", "relative_intensity": null, "raman_active": true, "kinetic_energy": "C 80%, N 20%", "motion": "bends C₂N₃ groups"}, {"frequency_cm-1": 522, "symmetry": "Ag", "relative_intensity": null, "raman_active": true, "kinetic_energy": "C 60%, N 40%", "motion": "bends C₂N₃ groups"}, {"frequency_cm-1": 529, "symmetry": "Au (∥ b)", "relative_intensity": 1, "raman_active": false, "kinetic_energy": "C 79%, N 21%", "motion": "bends C₂N₃ groups"}, {"frequency_cm-1": 656, "symmetry": "Bu (⊥ b)", "relative_intensity": 0, "raman_active": false, "kinetic_energy": "C 63%, N 30%", "motion": "bends C₄H₄N₂ groups"}, {"frequency_cm-1": 659, "symmetry": "Ag", "relative_intensity": null, "raman_active": true, "kinetic_energy": "C 63%, N 31%", "motion": "bends C₄H₄N₂ groups"}, {"frequency_cm-1": 669, "symmetry": "Bu (⊥ b)", "relative_intensity": 0, "raman_active": false, "kinetic_energy": "C 70%, N 30%", "motion": "bends C₂N₃ groups"}, {"frequency_cm-1": 675, "symmetry": "Ag", "relative_intensity": null, "raman_active": true, "kinetic_energy": "C 69%, N 31%", "motion": "bends C₂N₃ groups"}, {"frequency_cm-1": 693, "symmetry": "Bu (⊥ b)", "relative_intensity": 0, "raman_active": false, "kinetic_energy": "C 66%, N 25%", "motion": "bends C₄H₄N₂ groups"}, {"frequency_cm-1": 699, "symmetry": "Ag", "relative_intensity": null, "raman_active": true, "kinetic_energy": "C 67%, N 26%", "motion": "bends C₄H₄N₂ groups"}, {"frequency_cm-1": 754, "symmetry": "Bg", "relative_intensity": null, "raman_active": true, "kinetic_energy": "H 46%, N 28%, C 25%", "motion": "bends C₄H₄N₂ groups"}, {"frequency_cm-1": 759, "symmetry": "Au (∥ b)", "relative_intensity": 2, "raman_active": false, "kinetic_energy": "H 49%, N 27%, C 24%", "motion": "bends C₄H₄N₂ groups"}, {"frequency_cm-1": 798, "symmetry": "Bg", "relative_intensity": null, "raman_active": true, "kinetic_energy": "H 50%, C 27%, N 22%", "motion": "bends C₄H₄N₂ groups"}, {"frequency_cm-1": 803, "symmetry": "Au (∥ b)", "relative_intensity": 2, "raman_active": false, "kinetic_energy": "H 46%, N 28%, C 26%", "motion": "bends C₄H₄N₂ groups"}, {"frequency_cm-1": 940, "symmetry": "Bg", "relative_intensity": null, "raman_active": true, "kinetic_energy": "H 75%, C 25%", "motion": "bends C₄H₄N₂ groups"}, {"frequency_cm-1": 950, "symmetry": "Au (∥ b)", "relative_intensity": 0, "raman_active": false, "kinetic_energy": "H 77%, C 23%", "motion": "bends C₄H₄N₂ groups"}, {"frequency_cm-1": 968, "symmetry": "Bu (⊥ b)", "relative_intensity": 3, "raman_active": false, "kinetic_energy": "N 83%, C 17%", "motion": "stretches C–N symmetrically"}, {"frequency_cm-1": 974, "symmetry": "Ag", "relative_intensity": null, "raman_active": true, "kinetic_energy": "N 83%, C 17%", "motion": "stretches C–N symmetrically"}, {"frequency_cm-1": 1011, "symmetry": "Bu (⊥ b)", "relative_intensity": 0, "raman_active": false, "kinetic_energy": "N 50%, C 42%"}, {"frequency_cm-1": 1016, "symmetry": "Bg", "relative_intensity": null, "raman_active": true, "kinetic_energy": "H 73%, C 26%", "motion": "bends C₄H₄N₂ groups"}, {"frequency_cm-1": 1017, "symmetry": "Ag", "relative_intensity": null, "raman_active": true, "kinetic_energy": "N 53%, C 39%"}, {"frequency_cm-1": 1018, "symmetry": "Au (∥ b)", "relative_intensity": 0, "raman_active": false, "kinetic_energy": "H 73%, C 27%", "motion": "bends C₄H₄N₂ groups"}, {"frequency_cm-1": 1043, "symmetry": "Au (∥ b)", "relative_intensity": 0, "raman_active": false, "kinetic_energy": "H 75%, C 25%", "motion": "bends C₄H₄N₂ groups"}, {"frequency_cm-1": 1044, "symmetry": "Bg", "relative_intensity": null, "raman_active": true, "kinetic_energy": "H 75%, C 24%", "motion": "bends C₄H₄N₂ groups"}, {"frequency_cm-1": 1074, "symmetry": "Bu (⊥ b)", "relative_intensity": 0, "raman_active": false, "kinetic_energy": "C 59%, H 28%", "motion": "bends C₄H₄N₂ groups"}, {"frequency_cm-1": 1076, "symmetry": "Ag", "relative_intensity": null, "raman_active": true, "kinetic_energy": "C 60%, H 30%"}, {"frequency_cm-1": 1099, "symmetry": "Bu (⊥ b)", "relative_intensity": 0, "raman_active": false, "kinetic_energy": "H 51%, C 38%", "motion": "bends C₄H₄N₂ groups"}, {"frequency_cm-1": 1099, "symmetry": "Ag", "relative_intensity": null, "raman_active": true, "kinetic_energy": "H 51%, C 40%", "motion": "bends C₄H₄N₂ groups"}, {"frequency_cm-1": 1112, "symmetry": "Bu (⊥ b)", "relative_intensity": 2, "raman_active": false, "kinetic_energy": "N 48%, H 28%, C 24%", "motion": "bends C₄H₄N₂ groups"}, {"frequency_cm-1": 1116, "symmetry": "Ag", "relative_intensity": null, "raman_active": true, "kinetic_energy": "N 53%, C 24%, H 23%", "motion": "bends C₄H₄N₂ groups"}, {"frequency_cm-1": 1169, "symmetry": "Ag", "relative_intensity": null, "raman_active": true, "kinetic_energy": "H 85%", "motion": "bends C₄H₄N₂ groups"}, {"frequency_cm-1": 1172, "symmetry": "Bu (⊥ b)", "relative_intensity": 0, "raman_active": false, "kinetic_energy": "H 83%", "motion": "bends C₄H₄N₂ groups"}, {"frequency_cm-1": 1238, "symmetry": "Ag", "relative_intensity": null, "raman_active": true, "kinetic_energy": "N 50%, C 38%", "motion": "stretches C–N"}, {"frequency_cm-1": 1239, "symmetry": "Bu (⊥ b)", "relative_intensity": 0, "raman_active": false, "kinetic_energy": "N 48%, C 41%", "motion": "stretches C–N"}, {"frequency_cm-1": 1316, "symmetry": "Ag", "relative_intensity": null, "raman_active": true, "kinetic_energy": "H 63%, N 23%", "motion": "bends C₄H₄N₂ groups"}, {"frequency_cm-1": 1323, "symmetry": "Bu (⊥ b)", "relative_intensity": 0, "raman_active": false, "kinetic_energy": "H 64%, N 23%", "motion": "bends C₄H₄N₂ groups"}, {"frequency_cm-1": 1374, "symmetry": "Bg", "relative_intensity": null, "raman_active": true, "kinetic_energy": "N 98%", "motion": "stretches C–N antisymmetrically"}, {"frequency_cm-1": 1376, "symmetry": "Au (∥ b)", "relative_intensity": 17, "raman_active": false, "kinetic_energy": "N 98%", "motion": "stretches C–N antisymmetrically"}, {"frequency_cm-1": 1434, "symmetry": "Bu (⊥ b)", "relative_intensity": 3, "raman_active": false, "kinetic_energy": "H 50%, C 40%", "motion": "bends C₄H₄N₂ groups"}, {"frequency_cm-1": 1435, "symmetry": "Ag", "relative_intensity": null, "raman_active": true, "kinetic_energy": "H 49%, C 41%", "motion": "bends C₄H₄N₂ groups"}, {"frequency_cm-1": 1482, "symmetry": "Ag", "relative_intensity": null, "raman_active": true, "kinetic_energy": "H 46%, C 41%"}, {"frequency_cm-1": 1483, "symmetry": "Bu (⊥ b)", "relative_intensity": 4, "raman_active": false, "kinetic_energy": "H 46%, C 41%"}, {"frequency_cm-1": 1588, "symmetry": "Bu (⊥ b)", "relative_intensity": 0, "raman_active": false, "kinetic_energy": "C 78%", "motion": "stretches C–C"}, {"frequency_cm-1": 1589, "symmetry": "Ag", "relative_intensity": null, "raman_active": true, "kinetic_energy": "C 78%", "motion": "stretches C–C"}, {"frequency_cm-1": 1605, "symmetry": "Bu (⊥ b)", "relative_intensity": 2, "raman_active": false, "kinetic_energy": "C 75%"}, {"frequency_cm-1": 1607, "symmetry": "Ag", "relative_intensity": null, "raman_active": true, "kinetic_energy": "C 76%"}, {"frequency_cm-1": 2231, "symmetry": "Bg", "relative_intensity": null, "raman_active": true, "kinetic_energy": "C 65%, N 35%", "motion": "stretches C–N"}, {"frequency_cm-1": 2266, "symmetry": "Au (∥ b)", "relative_intensity": 100, "raman_active": false, "kinetic_energy": "C 64%, N 36%", "motion": "stretches C–N"}, {"frequency_cm-1": 2296, "symmetry": "Bu (⊥ b)", "relative_intensity": 9, "raman_active": false, "kinetic_energy": "C 66%, N 34%", "motion": "stretches C–N"}, {"frequency_cm-1": 2305, "symmetry": "Ag", "relative_intensity": null, "raman_active": true, "kinetic_energy": "C 66%, N 34%", "motion": "stretches C–N"}, {"frequency_cm-1": 3146, "symmetry": "Bu (⊥ b)", "relative_intensity": 4, "raman_active": false, "kinetic_energy": "H 91%", "motion": "stretches C–H"}, {"frequency_cm-1": 3147, "symmetry": "Ag", "relative_intensity": null, "raman_active": true, "kinetic_energy": "H 91%", "motion": "stretches C–H"}, {"frequency_cm-1": 3162, "symmetry": "Ag", "relative_intensity": null, "raman_active": true, "kinetic_energy": "H 91%", "motion": "stretches C–H"}, {"frequency_cm-1": 3162, "symmetry": "Bu (⊥ b)", "relative_intensity": 4, "raman_active": false, "kinetic_energy": "H 91%", "motion": "stretches C–H"}, {"frequency_cm-1": 3209, "symmetry": "Ag", "relative_intensity": null, "raman_active": true, "kinetic_energy": "H 92%", "motion": "stretches C–H"}, {"frequency_cm-1": 3209, "symmetry": "Bu (⊥ b)", "relative_intensity": 0, "raman_active": false, "kinetic_energy": "H 92%", "motion": "stretches C–H"}, {"frequency_cm-1": 3244, "symmetry": "Bu (⊥ b)", "relative_intensity": 0, "raman_active": false, "kinetic_energy": "H 91%", "motion": "stretches C–H"}, {"frequency_cm-1": 3252, "symmetry": "Ag", "relative_intensity": null, "raman_active": true, "kinetic_energy": "H 92%", "motion": "stretches C–H"}]}}, "structure": {"cell": {"a": 16.27, "b": 7.301, "c": 6.175, "beta": 106.2}, "sites": [["Co", "2a", 0, 0, 0], ["C", "4i", 0.1244, 0, 0.7566], ["C", "4i", 0.2054, 0, 0.7232], ["C", "4i", 0.2576, 0, 0.1212], ["C", "4i", 0.2747, 0, 0.9126], ["C", "8j", 0.0546, 0.3459, 0.3106], ["N", "4i", 0.1131, 0, 0.9631], ["N", "4i", 0.179, 0, 0.146], ["N", "4i", 0.4162, 0, 0.5935], ["N", "8j", 0.0332, 0.201, 0.2366], ["H", "4i", 0.0671, 0, 0.6174], ["H", "4i", 0.2106, 0, 0.5519], ["H", "4i", 0.3087, 0, 0.2777], ["H", "4i", 0.34, 0, 0.9028]], "relaxed_in": "r²SCAN+rVV10", "starting_structure": "a measured one from the Crystallography Open Database"}, "ground_state": {"method": "r²SCAN+rVV10", "program": "dft", "energy_above_hull_meV_per_atom": 331, "magnetic_order": "ferromagnetic"}, "notes_on_the_results": {"notes": ["No line or strength counts as a value, since the structure is unstable.", "The Born charges, as means over directions and each element's atoms, are 0.65 for Co, 0.40 for C, −0.68 for N and 0.17 for H. A line's dipole needn't follow from the mean Born charges, since their principal values run from 0.03 to 1.20 for Co, from −0.58 to 3.30 for C and from −3.68 to 1.21 for N.", "An imaginary frequency means that in r²SCAN+rVV10 the crystal would distort along that vibration. Moving the atoms along the vibration at 158i cm⁻¹ would lower the space group to P-1.", "The polar mode at 36 cm⁻¹ is so soft that a small error in the forces would move it far.", "The remaining notes are on the crystal's structure and ground state.", "Its volume ends 7% smaller than in the measured structure from which it began. The calculation leaves out thermal and zero-point expansion.", "An atom of Co has a shortest bond of 1.92 Å, against 2.11 in the starting structure. So it may have ended in a lower spin state than the real crystal's, and then the structure, moments and gap aren't the real one's."]}, "run_times": {"this_property": ["r²SCAN+rVV10 finite-difference Γ-point phonons with their ground state (31 atoms, 75 k-points, spin-polarised): 12 min on 16 vCPUs (AMD EPYC).", "r²SCAN+rVV10 single point with Berry-phase polarisation, 59 runs (31 atoms, 150 k-points, spin-polarised): 14 s to 1.8 min each on 16 vCPUs, summing to 52 min.", "HSE06 single point (31 atoms, 24 k-points, spin-polarised): 2.1 min on 16 vCPUs (Intel Xeon).", "HSE06 DFPT permittivity and Born charges with their ground state (31 atoms, 24 k-points, further k-points of its own for the field's response, spin-polarised): 8.6 min on 32 vCPUs (Intel Xeon).", "Together these used 22 vCPU-hours."]}}